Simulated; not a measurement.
{"formula": "RhAsS4", "space_group": "C2/m", "property": "refractive index and optical absorption", "method": {"name": "r²SCAN+rVV10 by independent particles, moved to HSE06's gap, without excitons, local fields, phonons or spin–orbit coupling", "program": "dft", "known_error": "In our tests on 54 crystals with direct gaps over 1.2 eV, it missed the refractive index measured below the gap by 3% on average, while Abbe numbers were about a quarter too high, and absorption near the edge was often only half the measured."}, "notes": ["Local fields would lower the index and the absorption most for light polarised perpendicular to its layers. In our tests on four layered semiconductors, that index less the one within the layers was 0.2 to 0.6 too high, so a large birefringence may be half the real one, and a small one many times too small or of the wrong sign.", "The onsets share the error of HSE06's gap. In our tests on 13 compounds of Ru, Rh or Os without moments, to which it gave under 2.3 eV, HSE06's gap was always wider than the measured one, by 0.35 eV on average."], "caution": "The crystal's structure or ground state is in some doubt; see the notes after the results.", "values": {"refractive_index_at_long_wavelengths": 3.4, "electronic_permittivity": 11.5, "refractive_index_at_589_nm": 4.01, "refractive_index_at_589_nm_by_polarisation": {"perpendicular to the bc plane": 3.14, "along c": 4.25, "along b": 4.59}, "birefringence_at_long_wavelengths": 0.498, "birefringence_at_589_nm": 1.444, "abbe_number": null, "onset_of_direct_absorption_at_1_per_μm_eV": 1.67, "onset_above_band_gap_eV": 0.25, "onset_of_direct_absorption_at_10_per_μm_eV": 1.92, "direct_absorption_at_589_nm_per_μm": 20, "efficiency_of_an_ideal_solar_cell_0.5_μm_thick_by_direct_absorption_percent": 23.5}, "structure": {"cell": {"a": 11.472, "b": 3.446, "c": 5.951, "beta": 101.15}, "sites": [["Rh", "2a", 0, 0, 0], ["As", "2d", 0, 0.5, 0.5], ["S", "4i", 0.1193, 0, 0.3686], ["S", "4i", 0.3878, 0, 0.1262]], "relaxed_in": "r²SCAN+rVV10", "starting_structure": "a calculated one from the Alexandria database"}, "ground_state": {"method": "r²SCAN+rVV10", "program": "dft", "energy_above_hull_meV_per_atom": 28, "magnetic_order": "none"}, "notes_on_the_results": {"notes": ["Every transition is moved up by 0.41 eV, which makes the least direct gap 1.67 eV, as in HSE06. The band gap in HSE06 is 1.42 eV, and without phonons nothing is absorbed between the two.", "The transition across r²SCAN+rVV10's least direct gap, at Γ, is allowed: its Kane energy 2|p|²/m is 1.14 eV, as a mean over polarisations.", "Some polarisation reaches 1 per μm at 1.67 eV, and at 1.85 eV all of them do, a spread of 0.18 eV. The first polarisation lies nearly perpendicular to the bc plane and the last along b, 90° apart.", "Up to 9 eV, the mean ε₂, smoothed, has peaks of 6.8 at 2.1 eV, 15 at 3.6 eV and 12 at 5.4 eV.", "Light of 589 nm lies above the direct gap, so the index there is the real part of a complex one, which we haven't tested and which can change fast with the wavelength. The mean index doesn't rise from 656 nm to 486, where it is 4.35 and 4.09, so it has no Abbe number.", "Sunlight (AM1.5G) offers 32.2 mA/cm² above the band gap of 1.42 eV, of which a film 500 nm thick on a mirror, with no reflection at its front, absorbs 23.0 by direct transitions. With only the radiative loss of a perfect absorber with that gap, a film's efficiency would be 23.5%.", "The remaining notes are on the crystal's structure and ground state.", "At its size, the gap in r²SCAN+rVV10 is typically 20 to 40% too narrow, by our tests, and can be under half the real one."]}, "run_times": {"this_property": ["HSE06 single point with band energies (6 atoms, 128 k-points, bands at 5 k-points): 24 s on 16 vCPUs (AMD EPYC).", "r²SCAN+rVV10 single point with independent-particle optics, 2 runs (6 atoms, 270 k-points): 19 s (1 k-point for the optics, 15 empty bands) and 4.2 min (29 empty bands) on 4 vCPUs (AMD EPYC).", "Together these used 25 vCPU-minutes."]}}